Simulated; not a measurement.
{"formula": "MgCoZn2", "space_group": "I4/mmm", "property": "plasma frequency and Fermi velocity", "method": {"name": "r²SCAN", "program": "The DFT code and BoltzTraP2 26.3.1", "known_error": "In our tests on 28 metals, its plasma frequencies missed the measured ones by 13% in the median and were mostly too high, most of all in the magnets Fe and FeSn, at 1.7 and 2.6 times the measured."}, "notes": ["BoltzTraP2 interpolated the bands from 593 irreducible k-points. The sums over the Fermi surface are at 300 K, without spin–orbit coupling. The plasma frequency is Drude's, unscreened. All electrons are taken to have one mean free path λ, which isn't calculated. Correlations that make electrons heavier are left out.", "These are the figures of the magnetic order that is given, and can change much with that order.", "The remaining notes are on the crystal's structure and ground state.", "r²SCAN puts the magnetic metals Cr, Fe and Co too low in energy beside many of their compounds, so one that has been made can seem unstable, most of all where that element is among its competing phases.", "r²SCAN can give a metal moments that are too large, or that the real one lacks, and can choose the wrong order."], "caution": "The crystal's structure or ground state is in some doubt; see the notes after the results.", "structure": {"cell": {"a": 3.723, "c": 7.943}, "sites": [["Mg", "2a", 0, 0, 0], ["Co", "2b", 0, 0, 0.5], ["Zn", "4d", 0, 0.5, 0.25]], "relaxed_in": "r²SCAN", "starting_structure": "a calculated one from the Alexandria database"}, "values": {"plasma_frequency_eV": 4.92, "rms_fermi_velocity_1e5_m_per_s": 7.12, "resistivity_times_mean_free_path_1e-16_ohm_m2": 19.2, "lowest_plasma_frequency_eV": 3.74, "highest_plasma_frequency_eV": 5.41, "resistivity_times_mean_free_path_along_best_axis_1e-16_ohm_m2": 17.1, "resistivity_times_mean_free_path_along_worst_axis_1e-16_ohm_m2": 25.4, "spin_polarisation_of_current_percent": 91}, "ground_state": {"method": "r²SCAN", "program": "dft", "energy_above_hull_meV_per_atom": 107, "magnetic_order": "ferromagnetic", "kind_of_order_is_decided_in_this_method": false}, "notes_on_the_results": {"notes": ["The plasma frequency is 5.41 eV in the ab plane and 3.74 along c, with a root mean square of 4.92.", "The resistivity times λ is 17.1 × 10⁻¹⁶ Ω m² in the ab plane and 25.4 along c, with a harmonic mean of 19.2.", "The mean plasma frequency is 4.81 eV for the majority spin and 1.05 eV for the minority spin, which add in squares. In these sums the two spins have 0.10 and 0.15 states per eV and atom, with root-mean-square velocities of 10.9 and 1.98 × 10⁵ m/s. With one relaxation time, the current's spin polarisation is 91%, in favour of the majority spin.", "The remaining notes are on the crystal's structure and ground state.", "The crystal's relaxation moved far from the starting structure.", "The crystal's relaxation began in space group Immm with 4 atoms in the primitive cell, and ended within 0.03 Å of the higher symmetry of space group I4/mmm.", "The magnetic order is undecided, since the states that were compared may fill their orbitals differently."]}, "run_times": {"this_property": ["r²SCAN single point with band energies, 3 runs (4 atoms, 3,840 k-points, spin-polarised): from 9 s (bands at 593 k-points) to 16 s (bands at 320 k-points) on 16 vCPUs, summing to 35 s.", "BoltzTraP2, band interpolation and Boltzmann transport, 2 runs (4 atoms, 5 bands): 11 s (258 irreducible k-points) and 13 s (593 irreducible k-points) on 4 vCPUs (AMD EPYC).", "Together these used 11 vCPU-minutes."]}}